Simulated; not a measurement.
{"formula": "Hg2Nb2O7", "space_group": "Fd-3m", "property": "band gap under pressure", "method": {"name": "r²SCAN, from cells of slightly less and more volume with the shape and atoms relaxed, at 0 K", "program": "dft", "known_error": "In our tests of r²SCAN on nine mostly stiff crystals without moments, the gap's dE/d ln V was on average 1.0 eV from the measured one and its dE/dP 7 meV per GPa, though a soft crystal's error per GPa can be many times that."}, "notes": ["The slopes leave out spin–orbit coupling, which can change them."], "values": {"gap_slope_with_pressure_meV_per_GPa": 21.5, "gap_slope_with_log_volume_eV": -3.61, "least_direct_gap_slope_with_log_volume_eV": -5.06, "hydrostatic_bulk_modulus_GPa": 168}, "structure": {"origin_choice": 2, "cell": {"a": 10.483}, "sites": [["Hg", "16c", 0, 0, 0], ["Nb", "16d", 0.5, 0.5, 0.5], ["O", "8a", 0.125, 0.125, 0.125], ["O", "48f", 0.4351, 0.125, 0.125]], "relaxed_in": "r²SCAN", "starting_structure": "a calculated one from the Materials Project"}, "ground_state": {"method": "r²SCAN", "program": "dft", "energy_above_hull_meV_per_atom": 0, "band_gap_eV": 1.04, "band_gap_with_spin_orbit_eV": 0.96, "magnetic_order": "none"}, "notes_on_the_results": {"notes": ["With 2% less and more volume (steps of 0.02 in ln V), and the shape and atoms relaxed, the pressure changes by +3.49 and −3.21 GPa, which is a bulk modulus of 168 GPa.", "The r²SCAN gap changes by +70 meV when squeezed and by −75 meV when stretched, so dE/d ln V is −3.61 eV and dE/dP is 21.5 meV per GPa.", "The least direct gap changes by +102 meV when squeezed and by −101 meV when stretched, so its dE/d ln V is −5.06 eV and its dE/dP is 30.2 meV per GPa.", "The remaining notes are on the crystal's structure and ground state.", "At its size, the gap in r²SCAN is typically 20 to 40% too narrow, by our tests, and can be under half the real one."]}, "run_times": {"this_property": ["r²SCAN relaxation in a fixed cell, 3 runs (22 atoms, 5×5×5 k-mesh): from 9 s (1 step) to 9 s (3 steps) on 16 vCPUs (AMD EPYC), summing to 27 s.", "r²SCAN single point with band energies, 3 runs (22 atoms, bands at 9 k-points): from 10 s (3×3×3 k-mesh) to 13 s (5×5×5 k-mesh) on 4 vCPUs (AMD EPYC), summing to 33 s.", "Together these used 9.4 vCPU-minutes."]}}